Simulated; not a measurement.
{"formula": "AlP", "space_group": "F-43m", "property": "a U for most anions' p and metals' d shells, and the gap", "method": {"name": "ACBN0, starting from the crystal as relaxed in r²SCAN", "program": "Octopus 16.4; Quantum ESPRESSO 7.5", "run_in": "PBEsol+U by ACBN0", "as_run": ["Octopus calculated a U, less its J, for each shell below, from its own orbitals and occupations by ACBN0, self-consistently in PBEsol, without spin or spin–orbit coupling and with no atom moved."], "by_quantity": ["band gap: PBEsol with ACBN0's U's"], "in_general": "ACBN0 gives most anions' p shells and most metals' filled or filling d shells a U, from their Hartree–Fock energy, self-consistently in PBEsol without spin–orbit coupling. Its orbitals aren't orthogonalised, which can change gaps by 1 eV. A magnet starts from its ground state's order, and its orbitals' states aren't searched. On 67 crystals, four magnetic, our tests missed measured gaps by 0.5 eV on average, and by up to 2.4. Octopus calculates the U's and the bands, and Quantum ESPRESSO checks the gap with the same U's. Our own scripts read the gaps from them."}, "notes": ["Octopus calculated a U, less its J, for each shell below, from its own orbitals and occupations by ACBN0, self-consistently in PBEsol, without spin or spin–orbit coupling and with no atom moved.", "Hubbard U: P 3p 4.22 eV. No other shell gets one. A state counts towards a U by its share on that shell, so the U is smaller, often by half, where the shell's band mixes with another.", "The band edges were sought on the k-mesh, and at the ground state's own edges and nearest valleys."], "values": {"band_gap_by_ACBN0_in_eV": 2.42, "mean_U_of_the_most_electronegative_anion's_p_shell_by_ACBN0_in_eV": 4.2}, "structure": {"cell": {"a": 5.479}, "sites": [["Al", "4a", 0, 0, 0], ["P", "4c", 0.25, 0.25, 0.25]], "relaxed_in": "r²SCAN", "starting_structure": "a measured one from the Crystallography Open Database"}, "notes_on_the_results": {"notes": ["Band gap: those U's give 2.42 eV (Quantum ESPRESSO, which checks it, gives 2.46 eV). It is indirect, and the least direct one is 4.15 eV. In plain PBEsol, on the same structure, the gap is 1.42 eV."]}, "run_times": {"this_calculation": ["Octopus, PBEsol ACBN0 self-consistent DFT+U ground state with a second run without U (2 atoms, 4×4×4 k-mesh, 24×24×24 real-space grid): 42 s on 16 vCPUs (AMD EPYC)."]}}